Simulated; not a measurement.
{"formula": "Rb2NiO2", "space_group": "I4/mmm", "property": "orbital make-up of the electronic states", "method": {"name": "r²SCAN+U (U = 2.4 eV on Ni), with Löwdin's projections of the states", "program": "our DFT code", "known_error": "In our tests on eleven compounds of Cr to Ni, VASP's U, which acts on other orbitals than our DFT code's, gave the d states 1 to 9 points more of the valence edge, in one made the lowest empty state another band's, and moved the d states' centre up by up to 0.4 eV and the anion's p down by up to 0.6 in the five where those were compared, while another choice of orbitals often changes a share by 10 to 60% of itself."}, "notes": ["Our DFT code projects the states on free atoms' orbitals, made orthogonal by Löwdin's method, and our own script averages over energy, so counts and shares are approximate.", "A shell's centre is the mean energy of the middle 80% of its filled states, over all its element's atoms, and its marks are the means around their 10% and 90% points. Its count includes its share of the bonds, so a formally empty shell has one too.", "What a shell has below the lowest energy that is counted, as in the 2s bands of N, O and F, is left out, so its count can be short.", "Energies are from the valence-band top, and states are counted down to −12 eV, or −17 for Rb 4p. A shell may have gaps between its marks, so its centre is a mean and needn't be a level. Weight in a distant band can pull a mark far out, and the centre too.", "The U lowers the filled states of the shell that it acts on and raises the empty ones, so these figures depend on its size.", "The shares of the highest filled and the lowest empty state are means over any states that are degenerate with them. Those within 0.3 eV can differ, since a flatter band nearby can outweigh that state.", "The rest of the states lies in shells that aren't named, such as most elements' outer s, or in no orbital, as between the atoms. Most metals' empty p shells aren't projected on, so their neighbours' counts and shares take in part of that weight.", "These states are calculated without spin–orbit coupling, which would split Rb 4p.", "The remaining notes are on the crystal's structure and ground state.", "In our tests on oxides, the gap in r²SCAN with a U missed measured ones by 0.5 eV on average, and was about as often too wide as too narrow.", "r²SCAN+U can choose the wrong magnetic order, or give one to a crystal that really has none."], "caution": "The crystal's structure or ground state is in some doubt; see the notes after the results.", "structure": {"cell": {"a": 4.142, "c": 13.169}, "sites": [["Rb", "4e", 0, 0, 0.3458], ["Ni", "2a", 0, 0, 0], ["O", "4e", 0, 0, 0.1287]], "relaxed_in": "r²SCAN+U (U = 2.4 eV on Ni)", "starting_structure": "a measured one from the Crystallography Open Database"}, "values": {"filled_shells": {"Rb 4p": {"electrons_per_atom": 6.0, "centre_eV": -9.59, "lower_mark_eV": -9.9, "upper_mark_eV": -9.4}, "Ni 3d": {"electrons_per_atom": 8.2, "centre_eV": -2.44, "lower_mark_eV": -4.7, "upper_mark_eV": -0.7}, "O 2p": {"electrons_per_atom": 5.2, "centre_eV": -1.36, "lower_mark_eV": -3.8, "upper_mark_eV": -0.2}}, "shares_within_0.3_eV_of_the_valence_band_top_percent": {"O 2p": 71, "Ni 3d": 21, "the rest": 7}, "shares_within_0.3_eV_of_the_conduction_band_bottom_percent": {"Ni 3d": 67, "O 2p": 30, "the rest": 3}, "shares_of_the_highest_filled_state_percent": {"O 2p": 80, "Ni 3d": 17, "the rest": 3}, "shares_of_the_lowest_empty_state_percent": {"Ni 3d": 68, "O 2p": 27, "the rest": 5}}, "ground_state": {"method": "r²SCAN+U", "program": "our DFT code", "energy_above_hull_meV_per_atom": 0, "magnetic_order": "antiferromagnetic"}, "notes_on_the_results": {"notes": ["The highest energy at which Rb 4p holds most of the states is −9.33 eV, and the next band begins 4.55 eV above that.", "The remaining notes are on the crystal's structure and ground state.", "Learned potentials relaxed some other structures of this formula and put them higher, and DFT didn't calculate them, so one may still be lower.", "The lowest calculated mixture of competing phases rests on the fitted energy of Ni, with which that metal's compounds are usually off by 0.1 eV for each of its atoms, and seldom by over 0.3. Alloys and other metal-rich compounds of Ni are left out in r²SCAN+U, and one of them might lower the mixture."]}, "run_times": {"this_property": ["Our DFT code, r²SCAN+U single point with density of states (10 atoms, 5×5×5 k-mesh, 1,210-point k-mesh for the density of states, spin-polarised): 38 s on 16 vCPUs (AMD EPYC)."]}}